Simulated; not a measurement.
{"formula": "WRh5Ir4", "space_group": "P1", "property": "plasma frequency and Fermi velocity", "method": {"name": "r²SCAN", "program": "The DFT code and BoltzTraP2 26.3.1", "known_error": "In our tests on 28 metals, its plasma frequencies missed the measured ones by 13% in the median and were mostly too high, most of all in the magnets Fe and FeSn, at 1.7 and 2.6 times the measured."}, "notes": ["BoltzTraP2 interpolated the bands from 16524 irreducible k-points. The sums over the Fermi surface are at 300 K, without spin–orbit coupling. The plasma frequency is Drude's, unscreened. All electrons are taken to have one mean free path λ, which isn't calculated. Correlations that make electrons heavier are left out."], "values": {"plasma_frequency_eV": 4.95, "rms_fermi_velocity_1e5_m_per_s": 3.75, "resistivity_times_mean_free_path_1e-16_ohm_m2": 8.4, "lowest_plasma_frequency_eV": 4.39, "highest_plasma_frequency_eV": 5.65, "resistivity_times_mean_free_path_along_best_axis_1e-16_ohm_m2": 6.89, "resistivity_times_mean_free_path_along_worst_axis_1e-16_ohm_m2": 9.97}, "structure": {"cell": {"a": 4.696, "b": 5.424, "c": 6.056, "alpha": 77.09, "beta": 75.09, "gamma": 73.12}, "sites": [["W", "1a", 0, 0, 0], ["Rh", "1a", 0.0032, 0.5007, 0.0018], ["Rh", "1a", 0.199, 0.801, 0.5992], ["Rh", "1a", 0.3984, 0.6037, 0.1947], ["Rh", "1a", 0.5999, 0.9011, 0.8021], ["Rh", "1a", 0.8005, 0.7, 0.3985], ["Ir", "1a", 0.1989, 0.2983, 0.6035], ["Ir", "1a", 0.4011, 0.1022, 0.202], ["Ir", "1a", 0.6036, 0.395, 0.8078], ["Ir", "1a", 0.802, 0.1994, 0.4052]], "relaxed_in": "r²SCAN", "starting_structure": "a calculated one from the Alexandria database"}, "ground_state": {"method": "r²SCAN", "program": "dft", "energy_above_hull_meV_per_atom": 41, "magnetic_order": "none"}, "notes_on_the_results": {"notes": ["The plasma frequency is 5.65 eV at 9° from the normal to the ac plane, 4.71 at 21° from [101] and 4.39 at 10° from [10−1], with a root mean square of 4.95. On their own k-mesh, these sums have 0.94 states per eV and atom at the Fermi level.", "The resistivity times λ is 6.89 × 10⁻¹⁶ Ω m² at 14° from the normal to the ac plane, 8.95 at 14° from a and 9.97 at 15° from the normal to the ab plane, with a harmonic mean of 8.40."]}, "run_times": {"this_property": ["r²SCAN single point with band energies, 30 runs (10 atoms, 324 k-points): from 20 s (bands at 320 k-points) to 1.8 min (bands at 1,033 k-points) on 16 vCPUs, summing to 26 min.", "BoltzTraP2, band interpolation and Boltzmann transport, 3 runs (10 atoms, 10 bands): from 6 s (282 irreducible k-points) to 29 s (1,951 irreducible k-points) on 4 vCPUs (AMD EPYC), summing to 43 s.", "BoltzTraP2, band interpolation and Boltzmann transport, 2 runs (10 atoms, 10 bands): 83 s (5,744 irreducible k-points) and 16 min (16,524 irreducible k-points) on 32 vCPUs (Intel Xeon).", "Together these used 16 vCPU-hours."]}}